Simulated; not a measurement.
{"formula": "TiPt6Al", "space_group": "P4/mmm", "property": "orbital make-up of the electronic states", "method": {"name": "r²SCAN, with Löwdin's projections of the states", "program": "our DFT code", "known_error": "In our tests on 61 crystals, our DFT code and VASP agreed within 0.05 eV on a centre and 1 point on a share nine times in ten, but another choice of orbitals often changes a share by 10 to 60% of itself, and typically moves a centre by 0.1 eV, or by 0.3 for an early metal's d and 0.7 for a metal's p."}, "notes": ["Our DFT code projects the states on free atoms' orbitals, made orthogonal by Löwdin's method, and our own script averages over energy, so counts and shares are approximate.", "A shell's centre is the mean energy of the middle 80% of its filled states, over all its element's atoms, and its marks are the means around their 10% and 90% points. Its count includes its share of the bonds, so a formally empty shell has one too.", "Energies are from the Fermi level, and states are counted down to −12 eV, or −17 for Ti 3d and Al 3p. A shell may have gaps between its marks, so its centre is a mean and needn't be a level. Weight in a distant band can pull a mark far out, and the centre too.", "Densities of states are of both spins, and are converged to about 5%, except beside narrow peaks and in dips. Those at the Fermi level are averaged over about 0.1 eV, so beside a steep edge they take in its tail.", "The rest of the states lies in shells that aren't named, such as most elements' outer s, or in no orbital, as between the atoms. Most metals' empty p shells aren't projected on, so their neighbours' counts and shares take in part of that weight.", "These states are calculated without spin–orbit coupling, which would split Pt 5d."], "values": {"filled_shells": {"Ti 3d": {"electrons_per_atom": 2.7, "centre_eV": -3.16, "lower_mark_eV": -6.3, "upper_mark_eV": -0.9}, "Pt 5d": {"electrons_per_atom": 8.9, "centre_eV": -3.79, "lower_mark_eV": -6.3, "upper_mark_eV": -1.3}, "Al 3p": {"electrons_per_atom": 2.1, "centre_eV": -5.06, "lower_mark_eV": -8.1, "upper_mark_eV": -1.5}}, "states_at_the_fermi_level_per_eV_per_atom": 0.5, "mean_states_per_eV_per_atom_in_ranges_from_the_fermi_level": {"−1.5 to 0 eV": 0.7, "−0.3 to 0 eV": 0.66, "0 to 0.3 eV": 0.34, "0 to 1.5 eV": 0.71}, "shares_at_the_fermi_level_percent": {"Pt 5d": 84, "Ti 3d": 6, "Al 3p": 3, "the rest": 7}, "states_at_the_fermi_level_per_eV_per_atom_of_its_element": {"Ti 3d": 0.23, "Pt 5d": 0.56, "Al 3p": 0.11}}, "structure": {"cell": {"a": 3.907, "c": 7.798}, "sites": [["Ti", "1a", 0, 0, 0], ["Pt", "1c", 0.5, 0.5, 0], ["Pt", "1d", 0.5, 0.5, 0.5], ["Pt", "4i", 0, 0.5, 0.2481], ["Al", "1b", 0, 0, 0.5]], "relaxed_in": "r²SCAN", "starting_structure": "a calculated one from the Alexandria database"}, "ground_state": {"method": "r²SCAN", "program": "our DFT code", "energy_above_hull_meV_per_atom": 0, "magnetic_order": "none"}, "notes_on_the_results": {"notes": ["Within 1.5 eV of the Fermi level the density of states, per eV and atom and averaged over about 0.1 eV, is highest (1.56) at +1.45 eV. Within 1.5 eV of the Fermi level it is lowest (0.12) at +0.50 eV."]}, "run_times": {"this_property": ["Our DFT code, r²SCAN single point with density of states (8 atoms, 405 k-points, 2,601-point k-mesh for the density of states): 11 s on 16 vCPUs (AMD EPYC)."]}}